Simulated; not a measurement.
{"formula": "La8In2Al", "space_group": "C2/m", "property": "relaxed structure and formation energy", "method": {"name": "r²SCAN", "program": "dft", "known_error": "On alloys and other crystals with few anions or none in our tests, it missed measured formation enthalpies by 0.05 eV per atom and volumes by 1.5% on average. Its competing phases and elements may have used any of our builds. Put on one zero, their energies agreed within 0.13 meV per atom in nine of ten, but about one magnetic run in fifty ended in another state."}, "notes": ["The hull is built from a list of measured and predicted phases of these elements, in the same method. Most of those were relaxed by a learned potential and then loosely by DFT, which in a few left the potential's cell as it was.", "The states at the Fermi level are averaged over about 0.1 eV.", "A label such as La1 counts that element's sites, in the structure's order.", "The formation energy is relative to double hcp La, tetragonal In and fcc Al.", "Our list of phases has no other structure of this formula, so none was compared."], "caution": "Some of these results are doubtful; see the notes after them.", "structure": {"cell": {"a": 19.19, "b": 5.446, "c": 7.495, "beta": 111.47}, "sites": [["La", "4i", 0.0918, 0, 0.4498], ["La", "4i", 0.1546, 0, 0.9401], ["La", "4i", 0.2975, 0, 0.7179], ["La", "4i", 0.4972, 0, 0.2422], ["In", "4i", 0.3238, 0, 0.2962], ["Al", "2a", 0, 0, 0]], "relaxed_in": "r²SCAN", "before_relaxation": {"source": "a calculated one from the Alexandria database", "space_group": "C2/m", "cell": {"a": 18.987, "b": 5.404, "c": 7.561, "beta": 111.01}, "sites": [["La", "4i", 0.0916, 0, 0.4492], ["La", "4i", 0.1561, 0, 0.9406], ["La", "4i", 0.2995, 0, 0.717], ["La", "4i", 0.4948, 0, 0.239], ["In", "4i", 0.3227, 0, 0.2983], ["Al", "2a", 0, 0, 0]]}}, "values": {"formation_energy_eV_per_atom": -0.331, "energy_above_hull_meV_per_atom": 44, "cohesive_energy_eV_per_atom": 3.95, "band_gap_eV": 0.0, "states_at_fermi_level_per_eV_per_atom": 0.95, "unenhanced_sommerfeld_coefficient_mJ_per_K2_per_mol_of_atoms": 2.24, "density_g_per_cm3": 6.23, "volume_Å3_per_atom": 33.13, "magnetic_order": "ferromagnetic", "kind_of_order_is_decided_in_this_method": false, "net_moment_μB_per_formula_unit": 0.4, "dimensions_of_bonding": 3, "is_polar": false, "nearest_neighbours_Å": {"La–Al": 3.16, "La–In": 3.36}, "neighbours": {"La1": "1 Al at 3.18 Å, 7 La at 3.33 to 3.93 Å and 2 In at 3.38 Å", "La2": "1 Al at 3.16 Å, 3 In at 3.36 Å and 6 La at 3.42 to 3.86 Å", "La3": "3 In (1 at 3.38 and 2 at 3.56 Å) and 9 La at 3.62 to 4.13 Å", "La4": "2 Al at 3.28 Å, 7 La at 3.33 to 3.86 Å and 2 In at 3.50 and 3.88 Å", "In": "10 La at 3.36 to 3.88 Å", "Al": "8 La (2 at 3.16, 2 at 3.18 and 4 at 3.28 Å)"}, "lowest_mixture_of_other_formulas": [{"formula": "La3In", "space_group": "P6_3/mmc", "share_of_atoms": 0.727, "formation_energy_eV_per_atom": -0.392, "structure_is_by_analogy": true}, {"formula": "La3Al", "space_group": "P6_3/mmc", "share_of_atoms": 0.182, "formation_energy_eV_per_atom": -0.259, "structure_is_from": "the Materials Project"}, {"formula": "LaAl", "space_group": "Cmcm", "share_of_atoms": 0.091, "formation_energy_eV_per_atom": -0.466, "structure_is_from": "the Materials Project"}], "energy_above_that_mixture_meV_per_atom": 44}, "notes_on_the_results": {"notes": ["DFT reaches this structure both by itself and after a learned potential has taken the relaxation's first steps. No distortion of lower symmetry was looked for, except any that an order of spins or orbitals brings, so the crystal may be unstable against one.", "The La₃In in the mixture lies 6 meV per atom below a measured form, which is in space group Pm-3m (COD 1538828).", "The magnetic order is undecided, since the lowest states are too close to rank with confidence. DFT often gives a metal weak moments that the real one lacks, so this one's may not be real."]}, "run_times": {"relaxation_and_ground_state": ["The learned potential PET-MAD, first guess at the structure, which DFT may not use (11 atoms): 10 s on 4 vCPUs (AMD EPYC).", "r²SCAN single point, 4 runs (11 atoms): from 15 s (96 k-points, light settings) to 45 s (36 k-points, spin-polarised) on 4 vCPUs (AMD EPYC), summing to 2.0 min.", "r²SCAN single point, 26 runs: from 11 s (11 atoms, 243 k-points) to 62 s (11 atoms, 243 k-points, spin-polarised) on 16 vCPUs (AMD EPYC), summing to 14 min.", "r²SCAN relaxation, 4 runs (11 atoms): from 16 s (135 k-points, 3 steps) to 2.2 min (135 k-points, spin-polarised, 10 steps) on 16 vCPUs (AMD EPYC), summing to 3.9 min.", "r²SCAN single point with band energies (11 atoms, 243 k-points, bands at 164 k-points, spin-polarised): 80 s on 16 vCPUs (AMD EPYC).", "Together these used 5.2 vCPU-hours."]}}